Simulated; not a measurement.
{"formula": "NaIn", "space_group": "Fd-3m", "property": "relaxed structure and formation energy", "method": {"name": "r²SCAN", "program": "dft", "known_error": "On alloys and other crystals with few anions or none in our tests, it missed measured formation enthalpies by 0.05 eV per atom and volumes by 1.5% on average. Its competing phases and elements may have used one too. Put on one zero, their energies agreed within 0.13 meV per atom in nine of ten, but about one magnetic run in fifty ended in another state."}, "notes": ["A learned potential took the relaxation's first steps, and DFT finished it. No distortion of lower symmetry was looked for, except any that an order of spins or orbitals brings, so the crystal may be unstable against one.", "The hull is built from a list of measured and predicted phases of these elements, in the same method. Most of those were relaxed by a learned potential and then loosely by DFT, which in a few left the potential's cell as it was.", "The states at the Fermi level are averaged over about 0.1 eV.", "The formation energy is relative to bcc Na and tetragonal In."], "values": {"formation_energy_eV_per_atom": -0.254, "energy_above_hull_meV_per_atom": 0, "cohesive_energy_eV_per_atom": 1.99, "band_gap_eV": 0.0, "states_at_fermi_level_per_eV_per_atom": 0.14, "unenhanced_sommerfeld_coefficient_mJ_per_K2_per_mol_of_atoms": 0.33, "density_g_per_cm3": 4.66, "volume_Å3_per_atom": 24.54, "magnetic_order": "none", "dimensions_of_bonding": 3, "is_polar": false, "nearest_neighbours_Å": {"Na–In": 3.17, "Na–Na": 3.17}, "neighbours": {"Na": "4 Na at 3.17 Å and 10 In (4 at 3.17 and 6 at 3.66 Å)", "In": "10 Na (4 at 3.17 and 6 at 3.66 Å) and 4 In at 3.17 Å"}, "lowest_mixture_of_other_formulas": [{"formula": "Na7In8", "space_group": "Cm", "share_of_atoms": 0.625, "formation_energy_eV_per_atom": -0.261, "structure_is_from": "our own calculations"}, {"formula": "Na5In4", "space_group": "P-3m1", "share_of_atoms": 0.375, "formation_energy_eV_per_atom": -0.226, "structure_is_by_analogy": true}], "energy_above_that_mixture_meV_per_atom": -6}, "measured": ["Measured at an unlisted temperature: a = 7.332 Å (Kuriyama et al., Journal of Physics and Chemistry of Solids 40, 457, 1979; COD 1538895). The relaxed volume is 0.4% smaller.", "Measured: density 4.7 g/cm³ (B32).", "Measured: volume 24.63 Å³/atom (diffraction)."], "structure": {"origin_choice": 2, "cell": {"a": 7.322}, "sites": [["Na", "8a", 0.125, 0.125, 0.125], ["In", "8b", 0.375, 0.375, 0.375]], "relaxed_in": "r²SCAN", "before_relaxation": {"source": "a measured one from the Crystallography Open Database", "space_group": "Fd-3m", "origin_choice": 2, "cell": {"a": 7.332}, "sites": [["Na", "8a", 0.125, 0.125, 0.125], ["In", "8b", 0.375, 0.375, 0.375]]}}, "notes_on_the_results": {"notes": ["Learned potentials relaxed some other structures of this formula and put them higher, and DFT didn't calculate them, so one may still be lower. The nearest are in space groups P6_3/mmc and Cmce, and are estimated to lie about 30 and 75 meV per atom higher.", "The relaxed crystal is itself among the listed phases, one from the Materials Project, and the Materials Project or the COD lists a sample in its space group.", "No moments survive from a start with parallel spins.", "Its electrons could fill whole bands, but these overlap the next by at least 0.76 eV."]}, "run_times": {"relaxation_and_ground_state": ["r²SCAN single point, 3 runs (4 atoms): from 5 s (5×5×5 k-mesh, spin-polarised) to 5 s (7×7×7 k-mesh, light settings) on 4 vCPUs (AMD EPYC), summing to 15 s.", "r²SCAN relaxation, 2 runs (4 atoms): 5 s (7×7×7 k-mesh, 4 steps) and 10 s (13×13×13 k-mesh, 5 steps) on 4 vCPUs (AMD EPYC).", "r²SCAN single point with band energies (4 atoms, 432 k-points, bands at 96 k-points): 5 s on 4 vCPUs (AMD EPYC).", "Together these used 2.3 vCPU-minutes."]}}